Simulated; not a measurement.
{"formula": "Cu2CdGeTe3S", "space_group": "Cm", "property": "refractive index and optical absorption", "method": {"name": "r²SCAN+rVV10 by independent particles, moved to HSE06's gap, without excitons, local fields, phonons or spin–orbit coupling", "program": "dft", "known_error": "In our tests on 54 crystals with direct gaps over 1.2 eV, it missed the refractive index measured below the gap by 3% on average, while Abbe numbers were about a quarter too high, and absorption near the edge was often only half the measured."}, "notes": ["The onsets share the error of HSE06's gap. In our tests on 80 compounds of Cu or Ag, HSE06 missed the measured gap by 0.35 eV on average, and was usually too narrow.", "The remaining notes are on the crystal's structure and ground state.", "The ground state's two gaps alone don't show whether spin–orbit coupling has inverted the bands.", "r²SCAN+rVV10 puts Cu's and Ag's filled d levels too high, so such a compound's gap is typically 0.6 to 1.1 eV too narrow, and can close."], "caution": "Some of these results are doubtful; see the notes after them.", "values": {"refractive_index_at_long_wavelengths": 3.33, "electronic_permittivity": 11.1, "refractive_index_at_589_nm": 3.35, "refractive_index_at_589_nm_by_polarisation": {"at 19° from c": 3.24, "along b": 3.28, "at 54° from a": 3.52}, "birefringence_at_long_wavelengths": 0.245, "birefringence_at_589_nm": 0.282, "abbe_number": null, "onset_of_direct_absorption_at_1_per_μm_eV": 0.94, "onset_above_band_gap_eV": 0.18, "onset_of_direct_absorption_at_10_per_μm_eV": 1.65, "direct_absorption_at_589_nm_per_μm": 31, "efficiency_of_an_ideal_solar_cell_0.5_μm_thick_by_direct_absorption_percent": 22.1}, "structure": {"cell": {"a": 8.445, "b": 8.477, "c": 7.086, "beta": 125.56}, "sites": [["Cu", "4b", 0, 0.2242, 0], ["Cd", "2a", 0.4713, 0, 0.4572], ["Ge", "2a", 0.0076, 0, 0.4664], ["Te", "2a", 0.6253, 0, 0.1921], ["Te", "4b", 0.1309, 0.2377, 0.7524], ["S", "2a", 0.0962, 0, 0.2144]], "relaxed_in": "r²SCAN+rVV10", "starting_structure": "a calculated one from the Open Quantum Materials Database"}, "ground_state": {"method": "r²SCAN+rVV10", "program": "dft", "energy_above_hull_meV_per_atom": 34, "magnetic_order": "none"}, "notes_on_the_results": {"notes": ["Every transition is moved up by 0.56 eV, which makes the least direct gap 0.82 eV, as in HSE06. The band gap in HSE06 is 0.76 eV, and without phonons nothing is absorbed between the two.", "The transition across r²SCAN+rVV10's least direct gap, at Γ, is allowed: its Kane energy 2|p|²/m is 1.42 eV, as a mean over polarisations.", "Some polarisation reaches 1 per μm at 0.84 eV, and at 1.03 eV all of them do, a spread of 0.20 eV. The first polarisation lies nearly perpendicular to the bc plane and the last at 11° from c, 85° apart.", "Up to 8 eV, the mean ε₂, smoothed, has peaks of 9.5 at 2.0 eV and 11 at 4.4 eV.", "Light of 589 nm lies above the direct gap, so the index there is the real part of a complex one, which we haven't tested and which can change fast with the wavelength. The mean index doesn't rise from 656 nm to 486, where it is 3.86 and 2.81, so it has no Abbe number.", "Sunlight (AM1.5G) offers 57.2 mA/cm² above the band gap of 0.76 eV, of which a film 500 nm thick on a mirror, with no reflection at its front, absorbs 50.6 by direct transitions. With only the radiative loss of a perfect absorber with that gap, a film's efficiency would be 22.1%. That is as uncertain as the absorption near the edge.", "The shift exceeds the gap that it corrects, so the strength of the absorption near the edge is uncertain. If p, d or f levels of Te form a band edge, spin–orbit coupling mixes them, which can shrink the spread between polarisations.", "Spin–orbit coupling, which is left out, narrows the least direct gap by 0.11 eV, and may move the onsets by as much."]}, "run_times": {"this_property": ["HSE06 single point with band energies, 2 runs (8 atoms, 75 k-points): 40 s (bands at 3 k-points) and 45 s (bands at 5 k-points) on 16 vCPUs (AMD EPYC).", "HSE06 single point (8 atoms, 75 k-points): 54 s on 16 vCPUs (AMD EPYC).", "r²SCAN+rVV10 single point with independent-particle optics, 2 runs (8 atoms, 180 k-points): 50 s (1 k-point for the optics, 11 empty bands) and 10 min (38 empty bands) on 4 vCPUs (AMD EPYC).", "Together these used 81 vCPU-minutes."]}}